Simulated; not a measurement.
{"formula": "Mg2SnS4", "space_group": "Pnma", "property": "point defect", "of": {"defect": "interstitial H"}, "method": {"name": "DD-RSH-CAM supercell at one k-point, with the atoms held where r²SCAN left them after a search in PBEsol, and corrected for its size", "program": "VASP 6.6.1, with our DFT code for the band gap and the permittivities, and pydefect 0.10.1 for the correction"}, "notes": ["Charges from +1 to −3 were calculated, in a supercell of 56 atoms whose images lie 9.8 Å apart. There, at one mean-value k-point, away from Γ, VASP relaxed 17 defect structures with PBEsol, and then, with r²SCAN, the best at each charge that the defect held. A relaxation stops, often at its first step in the second functional, once it is predicted to gain under 4 meV more in the first or 8 meV in the second, and that gain is counted. One that runs out of steps may have up to 50 meV left. The size correction (after Kumagai and Oba) uses a static permittivity of 9.5 to 10.8 by axis.", "A charge more negative than −1 would be unusual for this defect, and isn't counted. Its last electrons may be trapped on the host's atoms beside it.", "Only its likeliest places were calculated, so a lower one may have been missed. Only the nearest neighbours are listed, so longer bonds may be left out.", "The remaining notes are on the crystal's structure and ground state.", "The gap in r²SCAN is typically 20 to 30% too narrow, by our tests."], "caution": "Some of these results are doubtful; see the notes after them.", "structure": {"cell": {"a": 13.011, "b": 7.541, "c": 6.242}, "sites": [["Mg", "4a", 0, 0, 0], ["Mg", "4c", 0.2306, 0.25, 0.4987], ["Sn", "4c", 0.41, 0.25, 0.9247], ["S", "4c", 0.0752, 0.25, 0.7511], ["S", "4c", 0.4078, 0.25, 0.3036], ["S", "8d", 0.1683, 0.5041, 0.2428]], "relaxed_in": "r²SCAN", "starting_structure": "a calculated one from the Materials Project"}, "values": {"host_band_gap_eV": 3.89, "stable_charges": [1, -1], "further_charges_may_be_stable": true, "transition_levels": [{"charges": "+1/-1", "above_valence_band_eV": 2.7, "below_conduction_band_eV": 1.18}]}, "ground_state": {"method": "r²SCAN", "program": "our DFT code", "energy_above_hull_meV_per_atom": 10, "magnetic_order": "none"}, "notes_on_the_results": {"notes": ["VASP then ran DD-RSH-CAM on six of the defect's structures and on the perfect cell, with the atoms held. Those are the states that were stable in r²SCAN or might become so, and the hybrid hasn't tested any other charge. The valence-band top is the perfect cell's highest level, moved by r²SCAN's step from its k-point to the true top, and the gap of 3.9 eV is DD-RSH-CAM's by our DFT code. These values leave out spin–orbit coupling, which hardly changes the ground state's gap. DD-RSH-CAM's share of exact exchange falls from 100% at short range to 20% at long range, which is the inverse of the crystal's electronic permittivity, and is half way between at 0.4 Å.", "As the Fermi level rises through the gap, the defect's charge seems to go from +1 to −1, then −3. (+1/−1) lies 2.70 eV above the valence-band top and 1.18 eV below the conduction-band bottom. It takes more than one electron at once (negative U), and there the charge 0 lies 0.39 eV higher. (−1/−3) isn't settled, and came out 3.88 eV above the valence-band top and 0.01 eV below the conduction-band bottom. It takes more than one electron at once (negative U), and there the charge −2 lies 0.20 eV higher.", "Counting from the valence-band top, the study from r²SCAN's energies, in HSE06's gap of 3.2 eV, has (+1/0) at 2.22 eV; (0/−1) at 2.24 eV. That puts (+1/0) 1.02 eV and (0/−1) 1.00 eV below HSE06's conduction-band bottom. That study's energy at a charge of 0 isn't plain r²SCAN's, whose self-interaction tends to spread a carrier. The trapped electron's energy is taken from its orbital, as calculated in the same structure without that carrier. Not all of that study's levels are settled.", "At a charge of +1, it has 1 S at 1.37 Å. At a charge of −1, it has 2 Sn at 1.88 Å. At a charge of −3, it has 1 Sn at 1.73 Å.", "With self-interaction taken out, the study in r²SCAN traps an electron 1.02 eV from the conduction-band bottom, at a charge of 0. Methods can differ by half an eV or more on such a carrier, even on one structure.", "That near the conduction-band bottom, and at so high a charge, (−1/−3) may not lie in the gap at all, given the error of the correction for the cell's size."], "on_the_method": {"known_error": "This sort of defect wasn't checked systematically, but donors' levels deeper than 0.1 eV were 0.4 eV from measured ones on average, and anion vacancies' 0.2 eV."}}, "run_times": {"this_property": ["Our DFT code, r²SCAN DFPT permittivity and Born charges with their ground state (28 atoms, 24 k-points, further k-points of its own for the field's response): 74 s on 16 vCPUs (AMD EPYC).", "Our DFT code, RPA@r²SCAN dielectric matrix at one q-point with its ground state (28 atoms, 2 k-points, 2,555 empty bands, 100 eV screening cutoff): 3.7 min on 16 vCPUs (Intel Xeon).", "Our DFT code, DD-RSH-CAM single point (28 atoms, 18 k-points): 2.1 min on 32 vCPUs (Intel Xeon).", "Our DFT code, r²SCAN single point (28 atoms, 18 k-points): 11 s on 4 vCPUs (AMD EPYC).", "Our DFT code, HSE06 single point (28 atoms, 18 k-points): 98 s on 32 vCPUs (Intel Xeon).", "Our DFT code, r²SCAN single point with band energies (28 atoms, 32 k-points, bands at 4 k-points): 16 s on 4 vCPUs (AMD EPYC).", "Our DFT code, r²SCAN DFPT Γ-point phonons, permittivity and Born charges with their ground state (28 atoms, 24 k-points, further k-points of its own for the field's response): 2.8 min on 16 vCPUs (AMD EPYC).", "pydefect, finite-size charge corrections, 28 runs: 2 to 3 s each on 4 vCPUs, summing to 61 s.", "Its runs, timed or not, include those on the perfect crystal, and the semilocal search for the defect's structures."]}}